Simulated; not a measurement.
{"formula": "CaZrO3", "space_group": "Pm-3m", "property": "relaxed structure and ground state", "method": {"name": "revPBE+D3", "program": "dft", "in_general": "The crystal is relaxed with density functional theory in a plane-wave PAW code, using revPBE+D3, with spin. That is revPBE, a GGA functional, with the D3(BJ) correction for dispersion forces. DFT starts from a learned potential's guess (PET-MAD or PET-OMat) where that lies near the starting structure, and from the starting structure too where the guess goes far. A few collinear magnetic orders are tried wherever a moment survives, and the relaxation keeps the starting symmetry unless such an order lowers it. All this is at 0 K, for perfectly ordered crystals, without zero-point energy, spin–orbit coupling or a Hubbard U."}, "values": {"volume_Å3_per_atom": 13.94, "density_g_per_cm3": 4.27, "formation_energy_eV_per_atom": -3.117, "band_gap_eV": 3.38, "least_direct_gap_eV": 3.68, "magnetic_order": "none"}, "structure": {"cell": {"a": 4.116}, "sites": [["Ca", "1a", 0, 0, 0], ["Zr", "1b", 0.5, 0.5, 0.5], ["O", "3c", 0, 0.5, 0.5]], "relaxed_in": "revPBE+D3", "starting_structure": "a calculated one from the Materials Project", "before_relaxation": {"space_group": "Pm-3m", "cell": {"a": 4.137}, "sites": [["Ca", "1a", 0, 0, 0], ["Zr", "1b", 0.5, 0.5, 0.5], ["O", "3c", 0, 0.5, 0.5]]}}, "notes_on_the_results": {"notes": ["Relaxed CaZrO₃: space group Pm-3m, 5 atoms in the primitive cell, 13.94 Å³ per atom, 4.27 g/cm³", "Neighbours: Ca has 12 O at 2.91 Å [CaO₁₂ cuboctahedron]. Zr has 6 O at 2.06 Å [ZrO₆ octahedron]. O has 2 Zr at 2.06 Å (180° apart) and 4 Ca at 2.91 Å. The shortest Ca–Zr distance is 3.56 Å.", "Formation energy: −3.117 eV per atom, from fcc Ca (space group Fm-3m), hcp Zr (space group P6_3/mmc) and O₂ molecules.", "Magnetism: no moments survive from a start with parallel spins.", "Band gap (revPBE+D3): 3.38 eV, indirect, from R to Γ. The least direct gap is 3.68 eV, at Γ."], "on_the_method": {"caveats": ["At room temperature the crystal is orthorhombic, so a measurement may be of that form and not of this one."]}}, "run_times": {"this_calculation": ["The learned potential PET-MAD, first guess at the structure, which DFT may not use (5 atoms): 21 s on 4 vCPUs (AMD EPYC).", "revPBE+D3 single point, 2 runs (5 atoms): 6 s (128 k-points, spin-polarised) and 6 s (9×9×9 k-mesh) on 4 vCPUs (Intel Xeon).", "revPBE+D3 relaxation (5 atoms, 128 k-points, 4 steps): 10 s on 4 vCPUs (Intel Xeon).", "revPBE+D3 single point with band energies, 2 runs (5 atoms, 128 k-points): 6 s (bands at 49 k-points) and 6 s (bands at 4 k-points) on 4 vCPUs (Intel Xeon).", "s-dftd3, D3 dispersion energies at several volumes (5 atoms): 2 s on 4 vCPUs (AMD EPYC).", "Together these used 3.8 vCPU-minutes."]}}